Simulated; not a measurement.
{"property": "capture of carriers at a defect's level", "host": "monoclinic HfO₂", "formula": "HfO2", "space_group": "P2_1/c", "defect": "C on a site of O next to a vacancy of O", "symbol": "C_O–v_O", "level": "(+2/+1)", "lies_on": "site 1 of O's 2 kinds (4 Hf at a mean 2.20 Å in the crystal) and site 2 of O's 2 kinds (3 Hf at a mean 2.08 Å in the crystal)", "method": "Every value is calculated by DFT, and not measured, in our plane-wave PAW DFT code. Each is under its method's name: the screened hybrid HSE06; DD-r²SCAN, which is r²SCAN with a share of 1/ε∞ = 0.22 of unscreened exact exchange; the middle-range hybrid HISS; or plain r²SCAN, whose gap is too narrow. The cell has 144 sites, on r²SCAN's lattice, with one mean-value k-point and smooth cutoffs centred on 510 eV (HSE06 and HISS) and 540 eV (DD-r²SCAN and r²SCAN). Each charge's start came from a search of many sites, shapes and spins in r²SCAN and HSE06, on an earlier build. HSE06 relaxed those starts. To find two states that a downhill path joins, one charge's structure is then given the other charge and relaxed. Each method relaxed both states at those spins, and followed each along the line through the minima, with closed shells kept unpolarised. Lower electronic states were searched for at both minima's structures, and not at the other points. The points take a looser SCF tolerance than the default, which moved a test's energy by under 0.2 meV. Where the carrier leaves its orbital on the defect, the difference of the two curves is extended as a straight line. Levels have Kumagai and Oba's correction (Phys. Rev. B 89, 195205), and count from that method's own band edges. The ions beyond the cell are added, as a second vibration that a point charge displaces, to the relaxation energies, Huang–Rhys factors, light, barriers and cross-sections. Cross-sections follow Alkauskas, Yan and Van de Walle (Phys. Rev. B 90, 075202), on each method's anharmonic curves. All take HSE06's electron–phonon coupling with the bands within 26 meV of the edge, uncorrected for the cell's charge, and a point charge's Sommerfeld factor at HSE06's harmonic mean mass. That analysis is by our own code. There is no spin–orbit coupling, dispersion term, vibrational entropy or narrowing of the gap by vibrations.", "lab_check": {"result": "This kind missed most of the marks that were set before it was compared with measurements. Only its levels passed. The figures are HSE06's, mostly for Si, Ge and GaN, and no gate oxide or silicon nitride was checked.", "levels": "Passed in HSE06 and DD-r²SCAN, and missed in the other two. 55 of 57 were found, and missed by 0.13 eV on average (10% of the gap), and by up to 0.67. DD-r²SCAN's missed by 0.13, HISS's by 0.18 and r²SCAN's by 0.28. Differences within a host missed by 0.14 eV, which is 90% of their mean size, though those over 0.2 eV had the right sign in 93% of pairs. The only three in oxides (Ga₂O₃ and ZnO) were all about 0.4 eV too shallow (34 to 71% of their depth). HSE06's gaps of GaN and AlN are 8% too narrow, and the other hybrids' 5 to 16% too wide. Oxides' gaps may be further off.", "relaxation_energies": "Missed. 20 were too large by 0.17 eV on average (53% of the measured mean), as an offset and not a factor, and the other hybrids' were larger still. In GaN about 0.07 eV of that comes from how the measured ones are defined. Changes within a host were good to 28%, and those over 0.1 eV had the right sign in 96% of pairs. Ten phonon energies were 37% too low, largely as they leave out the ions beyond the cell.", "light": "Missed. All 16 energies were too low, by 0.45 eV on average (17%; DD-r²SCAN's missed by 12% and HISS's by 11%) and by up to 1.3 in ZnO, though changes over 0.2 eV within a host all had the right sign. Ten widths in GaN were within 11% on average, but their order was unreliable.", "cross_sections": "Missed badly. 30 of 44 got a value. The 16 that release under three times their relaxation energy were off by a median factor of 10, and by up to 10⁵. The other 14 were off by a median factor of about 6,000, and by up to 10¹⁰ or more, nearly all too low, as were all 7 at attractive centres.", "barriers": "Missed. The cross-sections' own had a value for only 11, which missed by 0.02 eV on average, or as much as their size. Of the 16 classical barriers on the curves, 8 were under 0.1 eV, and the rest were 0.12 to 2.3 eV. So a high barrier or a small cross-section here doesn't show that the real capture is slow."}, "known_error": "A random sample, of 69 levels of 25 defects, was repeated in HSE06 in a cell about twice as large, at one k-point. In gaps over 2 eV the levels moved by 0.3% of the gap on average, the relaxation energies by 1.5% of their mean and the barriers by 5% of theirs. In narrower gaps those were 1.3%, 7% and 27%, the last mostly in a few cases. Cross-sections typically moved under twofold, but at worst by over 10⁵ (in Ge). By the later, fuller set of those repeats, about one in nine distances between the minima, and one in seven Huang–Rhys factors, moved by 10% or more. Searching 26 crossings in all coordinates changed their barriers by about 20% of their mean, and lowered 5 by over 0.1 eV. In a small cell, VASP's HSE06 repeated 172 sums of the two relaxation energies to 0.3% of their mean in the wider gaps, and to 0.5% in the narrower. In one more it ended in another electronic state, and was 55% higher. A barrier that rests on an extended curve is rough. Searching 61 defects again, with three times the random moves, found a lower state at 7 of their 183 stable charges (4%).", "definitions": "Q is the mass-weighted distance along the straight line from the higher charge's minimum (x = 0) to the lower's (x = 1). A charge's relaxation energy is its energy at the other's structure above its own minimum. Its phonon energy is from the cell's curvature along Q about that minimum, and its Huang–Rhys factor counts the phonons in its relaxation. A barrier on the curves is the least classical energy at which the two states meet, with the carrier at its band's edge. Tunnelling or a crossing off the line can make a real activation energy far lower, and a repulsive centre's field adds to it. Marcus's is (released − λ)²/4λ, for the mean relaxation energy λ, where the two are within twofold. A capture is inverted if it releases more than the final charge's relaxation energy. Light's energies are vertical ones, between the level and that band's edge. They're given where they lie in the gap and both charges keep the carrier on the defect, and don't show that it glows. A width is at half height, for a Gaussian. It takes one vibration along the line for all those in the cell, and so is narrower than they would give wherever soft and stiff ones both take part. A cross-section is for direct capture by many phonons alone, into one final structure, and is the coefficient over √(3kT/m), with the density-of-states mass. It leaves out capture through excited or hydrogen-like states, other vibrations, Auger capture and light, so a real one can be far larger. The carrier is taken to be in its band, though many oxides trap holes by themselves. A host's atom between the sites, with an empty site beside it, has sometimes just swung aside by about 1 Å, with its bonds whole. A small v is a vacancy.", "notes_with_values_in_HSE06_unless_they_name_another_method": ["In this host HSE06 traps a hole with no defect, about 0.11 eV from its band's edge. So a defect binds one only by as much as its level is deeper than that.", "Some of these results are doubtful; see the notes after them."], "band_gap_eV": {"HSE06": 5.72, "DD-r²SCAN": 6.58, "HISS": 6.58, "r²SCAN": 4.59}, "level_above_valence_band_eV": {"HSE06": 4.45, "DD-r²SCAN": 4.92, "HISS": 5.13, "r²SCAN": 3.63}, "distance_between_the_minima_u½Å": {"HSE06": 5.05, "DD-r²SCAN": 5.16, "HISS": 5.26, "r²SCAN": 5.06}, "longest_move_of_an_atom_Å": {"HSE06": 0.66, "DD-r²SCAN": 0.69, "HISS": 0.72, "r²SCAN": 0.67}, "part_of_each_relaxation_energy_from_ions_beyond_the_cell_eV": 0.28, "states": [{"charge": 2, "net_spin_μB": 0, "structure_in_HSE06": "One C lies between the sites, with 1 O at 1.49 Å and 3 Hf at 2.10 to 2.35 Å. A 3-fold site of O is empty, 1.33 Å from the C. A 4-fold site of O is empty, 1.55 Å from the C. The two empty sites are 2.53 Å apart.", "relaxation_energy_eV": {"HSE06": 1.38, "DD-r²SCAN": 1.45, "HISS": 1.52, "r²SCAN": 1.32}, "phonon_energy_meV": {"HSE06": 19, "DD-r²SCAN": 20, "HISS": 20, "r²SCAN": 19}, "Huang_Rhys_factor": {"HSE06": 60.0, "DD-r²SCAN": 62.0, "HISS": 64.0, "r²SCAN": 58.0}}, {"charge": 1, "net_spin_μB": 1, "structure_in_HSE06": "One C lies 0.85 Å from a 3-fold site of O, with 1 O at 1.53 Å and 4 Hf at 2.17 to 2.73 Å. A 4-fold site of O is empty, 2.15 Å from the C.", "relaxation_is_a_rough_one_from_an_extended_curve_in": "r²SCAN", "relaxation_energy_eV": {"HSE06": 1.13, "DD-r²SCAN": 1.19, "HISS": 1.23, "r²SCAN": 1.07}, "phonon_energy_meV": {"HSE06": 25, "DD-r²SCAN": 25, "HISS": 27, "r²SCAN": 25}, "Huang_Rhys_factor": {"HSE06": 37.0, "DD-r²SCAN": 39.0, "HISS": 39.0, "r²SCAN": 35.0}}], "electron_capture": {"reaction": "C_O–v_O(+2) + e⁻ → C_O–v_O(+1)", "centre": "attractive", "energy_released_eV": {"HSE06": 1.27, "DD-r²SCAN": 1.66, "HISS": 1.44, "r²SCAN": 0.96}, "barrier_rests_on_an_extended_curve_in": "HSE06, DD-r²SCAN and r²SCAN", "barrier_on_the_curves_eV": {"HSE06": 0.01, "HISS": 0.03, "r²SCAN": 0.01}, "Marcus's_barrier_eV": {"HSE06": 0.0, "DD-r²SCAN": 0.02, "HISS": 0.0, "r²SCAN": 0.01}, "emitted_light_eV": {"HSE06": 0.14, "DD-r²SCAN": 0.47, "HISS": 0.21}, "absorbed_light_that_frees_the_carrier_eV": {"HSE06": 2.65, "DD-r²SCAN": 3.11, "HISS": 2.96, "r²SCAN": 2.28}, "doubts_on_the_cross_section": "A value over 2.7e-14 cm² passes what s-wave scattering allows at 300 K, so it only shows that the capture is very fast.", "direct_multiphonon_cross_section_at_300_K_cm²": {"HSE06": 2.9e-13, "DD-r²SCAN": 3e-14, "HISS": 2.1e-13, "r²SCAN": 3.1e-13}, "its_range_among_the_hybrids_in_decades": 1.0, "in_HSE06": {"coupling_eV_per_u½Å": 0.014, "coupling_taken_at": "C_O–v_O(+1)", "Sommerfeld_factor_at_300_K": 21.0, "coefficient_at_300_K_cm³_per_s": 2.7e-06, "cross_section_cm²": {"150 K": 5.7e-13, "450 K": 1.9e-13}, "its_activation_energy_near_300_K_eV": -0.03}}, "hole_capture": {"reaction": "C_O–v_O(+1) + h⁺ → C_O–v_O(+2)", "centre": "repulsive", "energy_released_eV": {"HSE06": 4.45, "DD-r²SCAN": 4.92, "HISS": 5.13, "r²SCAN": 3.63}, "barrier_on_the_curves_eV": {"HSE06": "over 2.5", "DD-r²SCAN": "over 2.5", "HISS": "over 2.5"}, "Marcus's_barrier_eV": {"HSE06": 2.04, "DD-r²SCAN": 2.47, "HISS": "over 2.5", "r²SCAN": 1.24}, "emitted_light_eV": {"HSE06": 3.07, "DD-r²SCAN": 3.47, "HISS": 3.61, "r²SCAN": 2.31}, "its_width_at_0_K_eV": {"HSE06": 0.49, "DD-r²SCAN": 0.49, "HISS": 0.5, "r²SCAN": 0.48}, "absorbed_light_that_frees_the_carrier_eV": {"HSE06": 5.58, "DD-r²SCAN": 6.11, "HISS": 6.37}, "doubts_on_the_cross_section": "In HSE06 the capture releases over three times its relaxation energy, where one vibration gives far too little, and other routes usually take over.", "direct_multiphonon_cross_section_at_300_K_cm²": {"HSE06": "under 1e-24", "DD-r²SCAN": "under 1e-24", "HISS": "under 1e-24", "r²SCAN": "under 1e-24"}, "in_HSE06": {"coupling_eV_per_u½Å": 0.0082, "coupling_taken_at": "C_O–v_O(+2)", "Sommerfeld_factor_at_300_K": 0.0014}}, "agreement_between_methods": {"the_level_lies": {"in the gap's upper half": "HSE06, DD-r²SCAN, HISS and r²SCAN"}, "the_lower_barrier_on_the_curves_is": {"the electron's": "HSE06, DD-r²SCAN, HISS and r²SCAN"}, "the_electron's_capture_is": {"inverted": "HSE06, DD-r²SCAN and HISS", "not inverted": "r²SCAN"}, "the_hole's_capture_is": {"inverted": "HSE06, DD-r²SCAN, HISS and r²SCAN"}, "range_of_λ_among_the_hybrids_as_percent_of_its_mean": 9}, "atoms_in_HSE06": {"orbital_that_takes_the_carrier": "By Löwdin's projections at x = 0.5 and one k-point, which can make like atoms differ, it has 32% on Hf4 (mostly d), 18% on Hf5 (mostly d), 10% on Hf1 (mostly d), 7% on C1 (mostly p), 6% on Hf2 (mostly d) and 6% on Hf3 (mostly d), and 3% on the half of the atoms that is furthest from the defect.", "bonds_and_near_distances_that_change_most_Å_from_+2_to_+1": ["Hf3–C1 3.219 → 2.450", "Hf5–C1 2.351 → 2.734", "O1–Hf6 2.794 → 3.055", "Hf2–Hf5 3.885 → 3.678", "Hf2–Hf1 3.787 → 3.614", "Hf2–Hf4 3.669 → 3.523", "Hf3–O10 2.154 → 2.260", "Hf7–O2 2.443 → 2.341", "Hf3–O9 2.071 → 2.172"], "shortest_distances_between_a_vacancy's_neighbours_Å": ["Hf–Hf 3.36 → 3.36 (3.44 in the perfect crystal)", "Hf–Hf 3.67 → 3.52 (3.44 in the perfect crystal)", "Hf–Hf 3.79 → 3.61 (3.41 in the perfect crystal)", "Hf–Hf 3.74 → 3.67 (3.56 in the perfect crystal)", "Hf–Hf 3.88 → 3.68 (3.46 in the perfect crystal)", "Hf–Hf 4.20 → 4.10 (4.02 in the perfect crystal)"], "columns": "atom | place at x = 0, in Å from the defect's middle | move to x = 1, in Å | moments at x = 0 and 1, in μB | Bader charges likewise", "nearest_atoms": ["C1 | -0.06 0.43 0.14 | 0.56 0.09 0.34 | 0.00 0.12 | -1.09 -1.17", "O1 | -0.39 1.86 -0.14 | 0.16 -0.08 0.14 | 0.00 0.01 | -1.25 -1.27", "Hf1 | -0.04 -1.45 1.19 | 0.05 -0.02 -0.02 | 0.00 0.09 | 2.64 2.57", "Hf2 | 0.64 0.74 -1.82 | -0.09 -0.08 0.13 | 0.00 0.11 | 2.56 2.52", "Hf3 | 3.03 1.16 0.68 | -0.16 -0.04 -0.02 | 0.00 0.04 | 2.73 2.69", "Hf4 | -1.80 -1.98 -2.06 | 0.02 0.03 0.07 | 0.00 0.26 | 2.73 2.45", "Hf5 | -2.22 1.07 0.79 | 0.06 -0.01 -0.03 | 0.00 0.15 | 2.69 2.64", "O2 | -0.74 -2.75 -0.34 | 0.06 -0.09 0.01 | 0.00 0.03 | -1.43 -1.45", "O3 | 2.27 1.71 -1.20 | -0.02 -0.04 -0.11 | 0.00 0.01 | -1.37 -1.35", "O4 | -0.68 -0.39 -3.14 | 0.00 0.00 -0.01 | 0.00 0.02 | -1.43 -1.44", "O5 | 1.76 -2.42 1.30 | 0.03 -0.01 0.00 | 0.00 0.00 | -1.37 -1.37", "O6 | -1.68 -0.42 2.17 | 0.03 0.00 -0.05 | 0.00 0.01 | -1.40 -1.42", "O7 | 1.74 2.53 1.41 | 0.10 0.20 -0.06 | 0.00 0.01 | -1.35 -1.34", "O8 | 0.76 -0.81 3.00 | -0.06 -0.14 0.10 | 0.00 0.00 | -1.37 -1.36", "Hf6 | -1.86 3.29 -2.04 | 0.01 0.03 -0.04 | 0.00 0.00 | 2.77 2.76", "O9 | 4.51 2.23 -0.29 | -0.05 -0.01 -0.03 | 0.00 0.00 | -1.38 -1.40", "O10 | 4.08 2.15 2.29 | -0.02 -0.01 0.01 | 0.00 0.00 | -1.40 -1.40", "Hf7 | 0.47 -4.51 -1.52 | 0.00 0.01 0.00 | 0.00 0.01 | 2.77 2.77"]}, "curves_in_HSE06": {"columns": "x | Q in u½Å | the cell's energy in eV above its own minimum, of C_O–v_O(+2) | of C_O–v_O(+1). Brackets mark a point that the curve leaves out, as one charge's electrons are changing their state there or before it, and a dash one that wasn't obtained.", "points": ["-1.33 | -6.72 | 2.613 | –", "-1.01 | -5.08 | 1.419 | –", "-0.69 | -3.48 | 0.625 | –", "-0.36 | -1.80 | 0.157 | (1.156)", "0.00 | 0.00 | 0.000 | 0.841", "0.17 | 0.84 | 0.031 | 0.675", "0.33 | 1.68 | 0.120 | 0.492", "0.50 | 2.53 | 0.267 | 0.312", "0.67 | 3.37 | 0.472 | 0.157", "0.83 | 4.21 | 0.745 | 0.044", "1.00 | 5.05 | 1.099 | 0.000", "1.31 | 6.60 | 2.063 | 0.222", "1.48 | 7.49 | 2.914 | 0.653", "1.66 | 8.39 | 4.130 | 1.459", "1.82 | 9.22 | 5.687 | 2.665"]}, "host_crystal": {"primitive_cell_Å": ["5.1136 0.0000 -0.0068", "0.0000 5.1816 0.0000", "-0.8647 0.0000 5.2237"], "supercell_matrix": [[-1, 2, -1], [1, 2, 1], [2, -1, -1]], "nearest_image_Å": 12.4, "means_over_directions_in_r²SCAN": {"optical_permittivity": 4.55, "static_permittivity": 17.6, "mean_longitudinal_optical_phonon_meV": 83}, "masses_of_one_band_and_valley_in_HSE06": {"electron": {"density_of_states": 1.6, "harmonic_mean": 1.3}, "hole": {"density_of_states": 3.1, "harmonic_mean": 2.7}}}, "notes_on_the_results": {"notes_with_values_in_HSE06_unless_they_name_another_method": ["In C_O–v_O(+2), C has left its site.", "C_O–v_O(+2) is never the lowest charge (a negative U), by at least 0.26 eV: +4 and 0 are equal at 2.49 eV from the valence band's edge.", "This C_O–v_O(+1) lies 2.03 eV above the lowest that was found at that charge, and so is metastable. The level between the two charges' lowest states is at 2.42 eV from the valence band's edge.", "C_O–v_O(+1) is never the lowest charge (a negative U), by at least 0.19 eV: +4 and 0 are equal at 2.49 eV from the valence band's edge.", "In HSE06, DD-r²SCAN, HISS and r²SCAN an atom moves by over 0.6 Å, so one straight vibration describes the change only roughly.", "In HISS the carrier moves to other atoms on the way to the conduction band, and the curves follow it. Its first orbital might give a lower barrier."]}, "run_times": ["HSE06 relaxation and search for lower electronic states in our DFT code, 4 runs (143 atoms): 32 to 40 s each on one H100.", "HSE06 in our DFT code: both charges' relaxations, the points of both curves, and the searches for lower electronic states (143 atoms): 240 s on one H100.", "HSE06 relaxation of the perfect supercell, and band edges in the primitive cell, in our DFT code (144 atoms): 19 s on one H200.", "HSE06 electron–phonon couplings with the band edges in our DFT code (143 atoms): 157 s on one H100.", "DD-r²SCAN in our DFT code: both charges' relaxations, the points of both curves, and the searches for lower electronic states (143 atoms): 320 s on one H100.", "DD-r²SCAN relaxation of the perfect supercell, and band edges in the primitive cell, in our DFT code (144 atoms): 17 s on one H200.", "HISS in our DFT code: both charges' relaxations, the points of both curves, and the searches for lower electronic states (143 atoms): 313 s on one H100.", "HISS relaxation of the perfect supercell, and band edges in the primitive cell, in our DFT code (144 atoms): 49 s on one H200.", "r²SCAN in our DFT code: both charges' relaxations, the points of both curves, and the searches for lower electronic states (143 atoms): 1,475 s on 32 vCPUs (AMD EPYC 9755).", "r²SCAN relaxation of the perfect supercell, and band edges in the primitive cell, in our DFT code (144 atoms): 20 s on 32 vCPUs (AMD EPYC)."]}